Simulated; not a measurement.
{"title": "A matched pair for the selective deposition of TiO₂: TiCl₄, with no inhibitor, on TiN(100) and on TiO₂", "precursor": "TiCl₄ [titanium tetrachloride]", "series": ["Selective deposition: TiCl₄ [titanium tetrachloride], with no inhibitor, on two surfaces. The first is each member in turn, and the second is amorphous TiO₂ with 4.1 OH per nm²", "Selective deposition: TiCl₄ [titanium tetrachloride], with no inhibitor, on two surfaces. The first is bare TiN(100), and the second is each member in turn"], "method": "Plane-wave PAW DFT, on periodic slabs. Learned potentials quenched any glass and proposed the poses and paths, and r²SCAN+rVV10 refined the lowest, so it gives the structures, bond lengths and charges. The other functionals' energies are single points on those structures, with hybrids only where the slab has a gap. A lower pose or path may exist, and only a few sorts of first reaction were searched.", "known_errors": "Such calculations failed our test of whether they predict a measured selectivity. A kinetic rule, which we fixed beforehand, turned their energies into a call of growth on one surface, on the other, or with no selectivity. It was right for 22 of 50 published cases (44%), where always saying “no selectivity” is right for 25. Of the 25 selective cases it got 6 and had 3 backwards, and it called 9 of the other 25 selective. Where all the functionals agreed it was right for 19 of 38. On 24 further cases it got 11, as does that same guess. This tests the slabs, the energies and that rule together, and says nothing of any one energy's accuracy. The simpler comparisons of rates that are given here weren't tested themselves, and neither they nor the methods' agreement should be read as a forecast of whether or where a film grows. Each surface is one small, ideal patch, which is taken to stay as it is. A rate is that of the most reactive site that was found, however scarce, so a face with few such sites can seem as reactive as one with many. Steps, grain boundaries, dirt, later reactions, the precursor's decomposition in the gas and the growth of nuclei are left out, so a ratio of first steps' rates isn't a film's selectivity. This method's transition states missed our check against measurements: r²SCAN+rVV10 put 18 of 19, mostly of small molecules on silicon and metals, lower against the gas than experiments do, and was off by 0.38 eV on average (76% of their mean size, or 3.7 decades in a rate at 250 °C), and rev-vdW-DF2 by 0.30 eV (59%). A second check judged r²SCAN+rVV10's mean errors by pass marks that we fixed beforehand. Its measurements are mostly of small molecules, and its desorptions mostly of weakly bound ones, near 200 K. The 55 free-energy barriers to desorption from metals were 22% off, mostly too high, which passes, but is no better than guessing one value for all (rev-vdW-DF2 was 30% off, mostly too low, and misses). Without Au and Ag r²SCAN+rVV10's error is 32%, which would miss. The 31 on bare oxides and graphite were 18% off, which passes (rev-vdW-DF2 was 29% off, and misses). The 20 prefactors of desorption were 1.5 decades off, mostly too high, which only just passes, but is no better than guessing one value for all. The 16 free-energy barriers to a first reaction on metals were 26% off, mostly too low, which misses (rev-vdW-DF2 was 26% off, mostly too low, and misses). The 14 free-energy barriers to a layer's decomposition on metals were 51% off, mostly too high, which misses, and is no better than guessing one value for all (rev-vdW-DF2 was 50% off, and misses). The worst was four times too high, in a perfect layer that left its fragments no free site, and 3 more layers gave no value. The 10 chances that a precursor reacts at a collision were 4.2 decades off, too high in 8, which misses, and is no better than guessing one value for all (rev-vdW-DF2 was 4.0 decades off, too high in 8, and misses). About half of those references are our estimates from the dose that saturates a face, whereas the calculation is for its best site. The 12 chances that H₂ or CH₄ reacts at a collision with a metal were 1.6 decades off, too high in 12, which passes (rev-vdW-DF2 was 1.0 decades off, too high in 10, and passes). The 43 full layers' densities were 27% off, which misses. On metals the outcome was right for 42 of 43 molecules that react on heating, and 18 of 27 that leave whole, which misses. Another 5 of its slowest cases hadn't ended. No rate was checked for a precursor of Mo, Ru or Hf, on a native oxide, or for any precursor on a layer. ", "definitions": "Energies are electronic ones, in eV, with no zero-point term. A binding energy, a top and a reaction energy count from the surface and the molecule apart, and are negative where they lie lower. A reaction's top is its highest saddle, or what stands in for one, and its products may lie higher still. Its barrier is that top above the whole molecule's bound state, as it's given. No barrier was searched between that state and the gas or a path's start, so the desorption barrier is taken as the binding's size. A reaction's values are those of the site where its path was followed, and its product may lie lower at another. A table of the fastest reaction's rates takes each method's own fastest at each temperature. A star marks what is bound to the surface, and ·H a molecule or ligand that has taken up a hydrogen.", "rates": {"about": "Rates are by transition-state theory, from each named method's energies on r²SCAN+rVV10's structures, with a value for each temperature. The spread is the range of the methods' logarithms. rev-vdW-DF2 and optB88-vdW are close kin, so their agreement shows little. Gases are ideal, with their translation, rigid rotation, symmetry number and spin. Calculated vibrations are r²SCAN+rVV10's harmonic ones, of the whole molecule and of the surface's light atoms that it engages. A small imaginary one counts as real, and any under 50 cm⁻¹ is raised to that. Estimated vibrations come from a rule of ours, which turns a gas's rigid motions into soft vibrations and is fitted to calculated ones, so their prefactors are only typical ones. On 919 calculated states, most of them outside that fit, it misses the free energy's thermal part by 12% on average (about 13-fold in a rate at 280 °C), and by far more with bulky ligands, so it's shifted to match a like calculated state where there is one. Every site is taken to cover 0.2 nm², to match the calculated one, to ignore its neighbours and to trap each molecule that strikes it while it's empty. Desorption follows from that by detailed balance. “At once” marks a constant over kT/h, about 10¹³ s⁻¹, where this theory fails and no spread is given. A reaction's rate is how fast an unreacted site is converted for good, if that were its only reaction. A product can fall back until its by-product leaves, or until a further step uses it up, which is assumed to take a second. Only the time that a site spends unreacted is counted, so a rate can exceed that step's. The rate includes the wait for a molecule, so it can't exceed the collisions, and methods that all reach that limit may still differ on the barrier. Tunnelling, other conformers and a weakly bound molecule's free gliding are left out, so the spread isn't the whole error. These are single steps on an ideal face, and not rates of growth.", "celsius": [150, 250, 350], "pressures_Pa": {"precursor": 10}}, "surfaces": {"TiN(100)": {"is": "bare TiN(100)", "work_function_eV": {"r²SCAN+rVV10": 2.79}}, "TiO₂": {"is": "amorphous TiO₂ with 4.1 OH per nm²", "note": "This is one patch of 1.5 nm² of one glass, whose sites differ from each other and from other patches'. It has a hollow about 5 Å deep. In r²SCAN+rVV10 its three water molecules gain 1.35, 1.05 and 0.44 eV in turn, so the last is too weakly bound to stay even in moist air, and the second would probably desorb in a hot, dry reactor.", "slab's_band_edges_from_the_vacuum_eV": {"r²SCAN+rVV10": {"highest_filled": -7.82, "lowest_empty": -4.6}, "HSE06-D3(BJ)": {"highest_filled": -8.55, "lowest_empty": -4.15}}}}, "precursor_on_the_clean_surfaces": {"TiN(100)": {"cell": "1.16 nm², 104 atoms before the gas, 3×3 k-points and 510 eV", "whole_molecule": {"held_by": "1 bond between its Ti and the face's N and 4 bonds between its Cl and the face's Ti", "shortest_distances_Å": {"its Ti to the face's N": 1.95, "its Cl to the face's Ti": 2.5}, "its_most_stretched_bond": "Ti–Cl, by 10%", "bader_charge_of_the_bound_molecule_e": -0.97, "binding_energy_eV": {"r²SCAN+rVV10": -4.39, "rev-vdW-DF2": -3.84, "optB88-vdW": -4.01, "spread": "0.55 eV (13%)"}, "vibrations": "calculated", "desorption": {"log10_prefactor_per_second_at_250_C": 18.5, "log10_rate_constant_per_second": {"r²SCAN+rVV10": [-32.5, -22.7, -16.1], "rev-vdW-DF2": [-25.9, -17.4, -11.7], "optB88-vdW": [-27.9, -19.0, -13.0], "spread": [6.6, 5.3, 4.4]}}}, "fastest_reaction_by_r²SCAN+rVV10_at_250_C": {"equation": "TiCl₄ → TiCl₃* + Cl*", "doubts": ["Some of these results are doubtful; see the notes after them."], "sort": "scission of its Ti–Cl bond", "lengths_at_its_top_Å": {"Ti–Cl, parting": 3.87}, "bader_charge_of_the_gas's_atoms_at_its_end_e": -1.14, "barrier_eV": {"r²SCAN+rVV10": 1.26, "rev-vdW-DF2": 1.23, "optB88-vdW": 1.2, "spread": "0.06 eV (5%)"}, "top_eV": {"r²SCAN+rVV10": -3.12, "rev-vdW-DF2": -2.61, "optB88-vdW": -2.8, "spread": "0.51 eV (16%)"}, "reaction_energy_eV": {"r²SCAN+rVV10": -3.37, "rev-vdW-DF2": -2.76, "optB88-vdW": -2.97, "spread": "0.61 eV (18%)"}, "vibrations": "calculated", "log10_prefactor_per_second_at_250_C": 13.4, "notes_on_the_results": {"doubts": ["By r²SCAN+rVV10 at 250 °C its product mostly falls back, so its rate rests on the assumed further step, and would be higher if that is quicker."]}}, "log10_rate_of_the_fastest_reaction_per_site_per_second": {"r²SCAN+rVV10": [-10.8, -8.5, -6.9], "rev-vdW-DF2": [-11.6, -9.2, -7.5], "optB88-vdW": [-11.1, -8.7, -7.1], "spread": [0.8, 0.7, 0.6]}}, "TiO₂": {"cell": "1.46 nm², 117 atoms before the gas, 1×1 k-points and 540 eV", "doubts": ["Some of these results are doubtful; see the notes after them."], "whole_molecule": {"held_by": "2 bonds between its Ti and the face's O and 1 bond between its Cl and the face's Ti", "shortest_distances_Å": {"its Ti to the face's O": 2.02, "its Cl to the face's Ti": 2.48}, "its_most_stretched_bond": "Ti–Cl, by 22%", "bader_charge_of_the_bound_molecule_e": -0.09, "binding_energy_eV": {"r²SCAN+rVV10": -1.56, "rev-vdW-DF2": -1.23, "optB88-vdW": -1.43, "HSE06-D3(BJ)": -1.8, "ωB97M-V": -1.59, "spread": "0.57 eV (37%)"}, "vibrations": "calculated", "desorption": {"log10_prefactor_per_second_at_250_C": 17.6, "log10_rate_constant_per_second": {"r²SCAN+rVV10": [0.4, 3.7, 6.0], "rev-vdW-DF2": [4.4, 7.0, 8.7], "optB88-vdW": [2.0, 5.0, 7.0], "HSE06-D3(BJ)": [-2.4, 1.4, 4.0], "ωB97M-V": [0.1, 3.5, 5.7], "spread": [6.8, 5.6, 4.7]}}}, "fastest_reaction_by_r²SCAN+rVV10_at_250_C": {"equation": "O–H* + TiCl₄ → O–TiCl₃* + HCl", "doubts": ["Some of these results are doubtful; see the notes after them."], "sort": "exchange of its Cl with the face's O–H", "lengths_at_its_top_Å": {"O–H, parting": 1.33, "H–Cl, forming": 1.46, "Ti–O, forming": 1.98}, "barrier_eV": {"r²SCAN+rVV10": 0.48, "rev-vdW-DF2": 0.42, "optB88-vdW": 0.43, "HSE06-D3(BJ)": 0.5, "ωB97M-V": 0.6, "spread": "0.18 eV (38%)"}, "top_eV": {"r²SCAN+rVV10": -1.08, "rev-vdW-DF2": -0.8, "optB88-vdW": -1.0, "HSE06-D3(BJ)": -1.3, "ωB97M-V": -0.98, "spread": "0.50 eV (46%)"}, "reaction_energy_with_the_by_product_in_the_gas_eV": {"r²SCAN+rVV10": -0.79, "rev-vdW-DF2": -0.64, "optB88-vdW": -0.76, "HSE06-D3(BJ)": -1.06, "ωB97M-V": -0.86, "spread": "0.42 eV (53%)"}, "desorption_barrier_of_the_by_product_eV": {"r²SCAN+rVV10": 0.48, "rev-vdW-DF2": 0.38, "optB88-vdW": 0.49, "HSE06-D3(BJ)": 0.46, "ωB97M-V": 0.47, "spread": "0.11 eV (23%)"}, "vibrations": "calculated", "log10_prefactor_per_second_at_250_C": 13.1, "notes_on_the_results": {"doubts": ["One of its bonds parts where no saddle was located, so its saddle is that of another stage."]}}, "log10_rate_of_the_fastest_reaction_per_site_per_second": {"r²SCAN+rVV10": [4.3, 4.2, 4.2], "rev-vdW-DF2": [4.3, 4.2, 4.2], "optB88-vdW": [4.3, 4.2, 4.2], "HSE06-D3(BJ)": [4.3, 4.2, 4.2], "ωB97M-V": [4.3, 4.2, 4.2], "spread": [0.0, 0.0, 0.0]}, "other_reactions": [{"equation": "TiCl₄ → TiCl₃* + Cl*", "r²SCAN+rVV10": {"top_eV": -1.08, "reaction_energy_eV": -1.22}, "notes_on_the_results": {"doubts": ["At 250 °C its product mostly falls back."]}}], "notes_on_the_results": {"doubts": ["The bound molecule has a bond far longer than in the gas (Ti–Cl, by 22%), so it's only loosely called whole."]}}}, "comparison": {"about": "These are calculated steps on ideal slabs, and no forecast of whether or where a film grows, even where the methods agree. A rule that we built on such steps called 22 of 50 published cases of selective deposition rightly (44%), where always saying “no selectivity” gets 25. What follows comes from the same states as the rates above. The precursor's uptake is how often an empty site gains it for at least a second. Where the bound molecule stays that long, every collision is assumed to count, less any that a calculated saddle before that state turns back. Otherwise it's the collisions times the chance of its likeliest reaction that leaves its central atom there. It has a range where a product can fall back or carry that atom off, or where the whole molecule, if it ignored its neighbours, would fill most sites but leaves within a second, as the further step that uses that state up takes a second or no time. Where r²SCAN+rVV10 has a by-product leave within that second, its calculated exit is the further step, and gives no range.", "log10_of_the_precursor's_uptake_on_TiN(100)_over_that_on_TiO₂": {"r²SCAN+rVV10": [0.0, 0.0, 0.0], "rev-vdW-DF2": [0.0, 0.0, 0.0], "optB88-vdW": [0.0, 0.0, 0.0], "spread": [0.0, 0.0, 0.0]}, "at_250_C": "By r²SCAN+rVV10, on TiN(100) the precursor binds by 4.4 eV and stays, and is assumed to be taken up at every collision, which is an upper limit, as any barrier on its way in is left out. On TiO₂ the precursor is taken up by reacting (O–H* + TiCl₄ → O–TiCl₃* + HCl), at about 10^4 s⁻¹. On TiO₂ part of that reaction's way has no calculated top, so the rate may be too high. Its calculated uptake is within tenfold on the two by all 3 methods. It's over 1 s⁻¹ on both by all 3 methods."}, "run_times": {"about": "Measured hours of all the calculations that this pair draws on, most of which other records share. A card is a GPU.", "programs": ["dft", "dft", "PET-MAD-S 1.6.0", "simple-dftd3 1.7"], "r²SCAN+rVV10": {"core_hours": 197.13}, "rev-vdW-DF2": {"core_hours": 14.01}, "optB88-vdW": {"core_hours": 11.45}, "HSE06-D3(BJ)": {"core_hours": 13.19, "card_hours": 0.03}, "ωB97M-V": {"core_hours": 105.68, "card_hours": 0.06}, "searches, and other runs": {"core_hours": 115.92, "card_hours": 0.06}}}